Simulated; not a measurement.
{"formula": "ZnW2O6", "space_group": "Cc", "property": "band gap and magnetic moments under pressure", "method": {"name": "r²SCAN+U (U = 3 eV on W), from cells of slightly less and more volume with the shape and atoms relaxed, at 0 K", "program": "dft", "known_error": "In our tests of r²SCAN on nine mostly stiff crystals without moments, the gap's dE/d ln V was on average 1.0 eV from the measured one and its dE/dP 7 meV per GPa, though a soft crystal's error per GPa can be many times that, and those tests say nothing of a magnet's slopes."}, "notes": ["The slopes leave out spin–orbit coupling, which can change them.", "The remaining notes are on the crystal's structure and ground state.", "The gap in r²SCAN+U may be too narrow, but a U on Mo or W can also open a gap in a crystal that is really a metal.", "The magnetic orders were compared without spin–orbit coupling, which is strong on W, and can change which is lowest.", "r²SCAN+U can choose the wrong magnetic order, or give one to a crystal that really has none.", "A U can give moments to a compound with one d electron that really has none, as it does the metal SrVO₃, and VO₂, whose ions really pair.", "With a U, an order of the d orbitals can distort a crystal far more than it really does."], "caution": "Some of these results are doubtful; see the notes after them.", "structure": {"cell": {"a": 10.15, "b": 11.252, "c": 8.978, "beta": 123.74}, "sites": [["Zn", "4a", 0, 0.1228, 0], ["Zn", "4a", 0.0006, 0.3758, 0.501], ["W", "4a", 0.1022, 0.1296, 0.7409], ["W", "4a", 0.11, 0.3798, 0.2476], ["W", "4a", 0.3559, 0.1254, 0.2555], ["W", "4a", 0.3664, 0.3739, 0.7591], ["O", "4a", 0.0054, 0.4878, 0.3122], ["O", "4a", 0.0061, 0.2376, 0.8207], ["O", "4a", 0.1792, 0.2632, 0.6792], ["O", "4a", 0.1815, 0.2425, 0.1854], ["O", "4a", 0.1845, 0.4886, 0.6801], ["O", "4a", 0.1858, 0.005, 0.1901], ["O", "4a", 0.3085, 0.3733, 0.4961], ["O", "4a", 0.3125, 0.124, 0.0122], ["O", "4a", 0.42, 0.3743, 0.0023], ["O", "4a", 0.4261, 0.1222, 0.4923], ["O", "4a", 0.4917, 0.2391, 0.8108], ["O", "4a", 0.4958, 0.491, 0.3177]], "relaxed_in": "r²SCAN+U (U = 3 eV on W)", "starting_structure": "a calculated one from the Alexandria database"}, "values": {"gap_slope_with_pressure_meV_per_GPa": null, "gap_slope_with_log_volume_eV": null, "least_direct_gap_slope_with_log_volume_eV": 4.39, "log_moment_slope_with_log_volume": 0.39, "hydrostatic_bulk_modulus_GPa": 179}, "ground_state": {"method": "r²SCAN+U", "program": "dft", "energy_above_hull_meV_per_atom": 105, "band_gap_eV": 0.73, "band_gap_with_spin_orbit_eV": 0.68, "magnetic_order": "ferrimagnetic"}, "notes_on_the_results": {"notes": ["With 2% less and more volume (steps of 0.02 in ln V), and the shape and atoms relaxed, in the same magnetic order, the pressure changes by +3.72 and −3.45 GPa, which is a bulk modulus of 179 GPa. Each 1% of volume changes a by 0.39%, b by 0.26% and c by 0.37%, and the angles too.", "The r²SCAN+U gap changes by −53 meV when squeezed and by +67 meV when stretched. Those make no single slope, as the top of the valence bands moves to another k-point when squeezed. The squeezed side alone gives a dE/d ln V of 2.65 eV and the stretched side 3.34, and neither counts as a result.", "The least direct gap changes by −90 meV when squeezed and by +86 meV when stretched, so its dE/d ln V is 4.39 eV and its dE/dP is −24.5 meV per GPa.", "The integral of the spin density's size, which is 0.22 μB per atom, changes by −0.75% when squeezed and by +0.80% when stretched, so d ln m/d ln V is 0.39. The net moment doesn't change.", "Its elastic constants didn't settle whether the structure is mechanically stable, and these results are for it with its symmetry kept.", "The remaining notes are on the crystal's structure and ground state.", "The crystal's relaxation began in space group Pmn2_1 with 18 atoms in the primitive cell, and didn't keep that symmetry."]}, "run_times": {"this_property": ["r²SCAN+U relaxation in a fixed cell, 7 runs (36 atoms, 100 k-points, spin-polarised): from 5.1 min (6 steps) to 12 min (5 steps) on 16 vCPUs, summing to 53 min.", "r²SCAN+U single point with band energies, 3 runs (36 atoms, 100 k-points, spin-polarised): from 96 s (bands at 32 k-points) to 5.0 min (bands at 57 k-points) on 16 vCPUs, summing to 8.5 min.", "Together these used 16 vCPU-hours."]}}